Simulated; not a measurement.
{"formula": "Rb2ZrF6", "space_group": "P-3m1", "property": "the optical frequencies, with the atoms that move in each", "method": {"name": "lattice dynamics at Γ, starting from the crystal as relaxed in rev-vdW-DF2", "program": "VASP 6.6.1", "run_in": "rev-vdW-DF2", "as_run": ["VASP calculated the vibrations at Γ from displacements in rev-vdW-DF2, for the relaxed crystal."], "in_general": "The harmonic frequencies at the zone centre of the primitive cell are calculated in the ground state's own method and magnetic order, for a metal or an insulator. They leave out the longitudinal shift, anharmonicity and the rest of the zone, so they can't show that a crystal is stable. Against 15 or more crystals' measurements, r²SCAN's and HSE06's highest frequency was typically 2 or 3% off, more if soft. Our DFT code gives the force constants, or VASP the forces on displaced atoms, from which our own scripts take them. The scripts impose the crystal's symmetry and the acoustic sum rule, and find the modes."}, "notes": ["VASP calculated the vibrations at Γ from displacements in rev-vdW-DF2, for the relaxed crystal."], "values": {"lowest_optical_vibration_at_Γ_in_cm⁻¹": 35, "highest_vibration_at_Γ_without_the_longitudinal_shift_in_cm⁻¹": 564}, "structure": {"cell": {"a": 6.134, "c": 4.79}, "sites": [["Rb", "2d", "1/3", "2/3", 0.3013], ["Zr", "1a", 0, 0, 0], ["F", "6i", 0.1595, 0.8405, 0.7691]], "relaxed_in": "rev-vdW-DF2", "starting_structure": "a measured one from the Crystallography Open Database"}, "notes_on_the_results": {"notes": ["Optical vibrations at Γ in cm⁻¹, each with the element that has the largest share of its kinetic energy: 35 (100% F), 73 (100% Rb), 73 (×2, 89% F), 85 (54% Rb), 86 (×2, 88% Rb), 90 (×2, 53% Rb), 143 (×2, 100% F), 147 (100% F), 163 (65% F), 212 (×2, 65% F), 227 (×2, 100% F), 245 (100% F), 453 (×2, 100% F), 482 (77% F), 490 (×2, 71% F), 564 (100% F). In a polar crystal these are the transverse frequencies.", "Each element's frequency in cm⁻¹, if one of its atoms moved in every primitive cell, all in step, with the other atoms held, as a root mean square over sites and directions: Rb 75, Zr 282 and F 295. The root mean square of all the frequencies at Γ, with the three acoustic ones as zero, is 261 cm⁻¹."]}, "run_times": {"this_calculation": ["VASP, rev-vdW-DF2 forces in one displaced cell for Γ phonons, 7 runs (9 atoms, 80 k-points): 1.7 to 2.2 min each on 16 vCPUs, summing to 13 min."]}}